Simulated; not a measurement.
{"formula": "Ba4YMn3O12", "space_group": "R-3m", "property": "relaxed structure and formation energy", "method": {"name": "r²SCAN+U (U = 1.7 eV on Mn)", "program": "dft", "known_error": "On oxides and halides with a U in our tests, it missed measured formation enthalpies by 0.03 eV per atom and volumes by 1% on average. Its competing phases and elements may have used any of our builds. Put on one zero, their energies agreed within 0.13 meV per atom in nine of ten, but about one magnetic run in fifty ended in another state."}, "notes": ["A learned potential took the relaxation's first steps, and DFT finished it. No distortion of lower symmetry was looked for, except any that an order of spins or orbitals brings, so the crystal may be unstable against one.", "The hull is built from a list of measured and predicted phases of these elements, in the same method. Most of those were relaxed by a learned potential and then loosely by DFT, which in a few left the potential's cell as it was.", "The energies of the metals with a U, and of O₂, F₂ and Cl₂, each have a shift that is fitted to measured formation enthalpies.", "The states at the Fermi level are averaged over about 0.1 eV.", "A label such as Ba1 counts that element's sites, in the structure's order.", "The formation energy is relative to bcc Ba, hcp Y (ferromagnetic in r²SCAN, unlike the real metal; the moments lower that metal by about 40 meV per Y atom), Mn's fitted energy and O₂'s fitted energy.", "Our list of phases has no other structure of this formula, so none was compared.", "r²SCAN+U can choose the wrong magnetic order, or give one to a crystal that really has none."], "caution": "Some of these results are doubtful; see the notes after them.", "structure": {"cell": {"a": 5.81, "c": 28.509}, "sites": [["Ba", "6c", 0, 0, 0.1304], ["Ba", "6c", 0, 0, 0.2834], ["Y", "3a", 0, 0, 0], ["Mn", "3b", 0, 0, 0.5], ["Mn", "6c", 0, 0, 0.4114], ["O", "18h", 0.1462, 0.8538, 0.4579], ["O", "18h", 0.1548, 0.8452, 0.622]], "relaxed_in": "r²SCAN+U (U = 1.7 eV on Mn)", "before_relaxation": {"source": "a guess, made by putting other elements into another crystal's structure, and relaxing or resizing it with learned potentials", "space_group": "R-3m", "cell": {"a": 5.783, "c": 28.584}, "sites": [["Ba", "6c", 0, 0, 0.1304], ["Ba", "6c", 0, 0, 0.2825], ["Y", "3a", 0, 0, 0], ["Mn", "3b", 0, 0, 0.5], ["Mn", "6c", 0, 0, 0.411], ["O", "18h", 0.1456, 0.8544, 0.4585], ["O", "18h", 0.1553, 0.8447, 0.6215]]}}, "values": {"formation_energy_eV_per_atom": -2.71, "energy_above_hull_meV_per_atom": 12, "band_gap_eV": 0.0, "states_at_fermi_level_per_eV_per_atom": 0.55, "unenhanced_sommerfeld_coefficient_mJ_per_K2_per_mol_of_atoms": 1.29, "density_g_per_cm3": 5.95, "volume_Å3_per_atom": 13.89, "magnetic_order": "antiferromagnetic", "kind_of_order_is_decided_in_this_method": false, "net_moment_μB_per_formula_unit": 0.0, "dimensions_of_bonding": 3, "is_polar": false, "nearest_neighbours_Å": {"Mn–O": 1.83, "Y–O": 2.2, "Ba–O": 2.84}, "neighbours": {"Ba1 and Ba2": "12 O at 2.84 to 3.12 Å", "Y": "6 O at 2.20 Å [YO₆ octahedron]", "Mn1 and Mn2": "6 O at 1.83 to 1.98 Å [MnO₆ octahedron, angles 80 to 96°]", "O1": "2 Mn at 1.90 and 1.98 Å (81° apart) and 4 Ba (1 at 2.84 and 3 at 2.92 Å)", "O2": "1 Mn at 1.83 Å, 1 Y at 2.20 Å and 4 Ba (2 at 2.91, 1 at 3.03 and 1 at 3.12 Å)"}, "shortest_distances_of_other_pairs_Å": {"Mn–Mn": 2.52, "Ba–Mn": 3.45, "Ba–Y": 3.64, "Ba–Ba": 3.94}, "lowest_mixture_of_other_formulas": [{"formula": "Ba6Mn5O16", "space_group": "Cmce", "share_of_atoms": 0.675, "formation_energy_eV_per_atom": -2.586, "structure_is_from": "the Materials Project"}, {"formula": "Y2O3", "space_group": "Ia-3", "share_of_atoms": 0.125, "formation_energy_eV_per_atom": -3.96, "structure_is_from": "the Materials Project"}, {"formula": "BaMnO3", "space_group": "P6_3mc", "share_of_atoms": 0.125, "formation_energy_eV_per_atom": -2.539, "structure_is_from": "the Materials Project"}, {"formula": "BaO2", "space_group": "I4/mmm", "share_of_atoms": 0.075, "formation_energy_eV_per_atom": -2.186, "structure_is_from": "the Materials Project"}], "energy_above_that_mixture_meV_per_atom": 12}, "notes_on_the_results": {"notes": ["Through its 12 O, Ba1 shares faces with 7 Ba, 1 Y and 6 Mn, and corners with 9 Ba and 3 Mn. Through its 12 O, Ba2 shares faces with 7 Ba, 3 Y and 4 Mn, and corners with 9 Ba and 3 Mn. Through its 6 O, Y shares faces with 8 Ba, and corners with 6 Mn. Through its 6 O, Mn1 shares faces with 6 Ba and 2 Mn, and corners with 6 Ba. Through its 6 O, Mn2 shares faces with 7 Ba and 1 Mn, and corners with 3 Ba and 3 Y.", "The relaxed crystal is itself among the listed phases, one built by analogy with a form of Ba₄CeMn₃O₁₂.", "The magnetic order is undecided, since the lowest states are too close to rank with confidence.", "In its magnetic order, a distortion strains the crystal by up to 0.5% and shifts atoms by up to 0.02 Å, which is averaged out in the structure that is given.", "Occupations of the d shells' natural orbitals, out of 1 for each spin, with U = 1.7 eV on Mn: Mn1, majority 0.99 × 3, 0.48 × 2 and minority 0.34 × 2, 0.14 × 3; Mn2, majority 0.99 × 2, 0.92, 0.49 × 2 and minority 0.34 × 2, 0.16, 0.15 × 2.", "The electrons with a U may settle in several states, and this is the lowest that a search found in this cell.", "Its Fermi level lies about 0.1 eV below a gap of about 2.8 eV, with 2 holes between them for every 40 atoms. A functional without exact exchange, or a high symmetry, can spread out a carrier that the real crystal traps.", "The crystal comes out as a metal with its U, which suits insulators: a U favours moments, and an order of charges or orbitals that would open a gap can be missed."]}, "run_times": {"relaxation_and_ground_state": ["The learned potential PET-OMat, first guess at the structure, which DFT may not use (20 atoms): 11 s on 4 vCPUs (AMD EPYC).", "r²SCAN+U single point, 11 runs (20 atoms): from 14 s (108 k-points, light settings) to 64 s (32 k-points, spin-polarised) on 4 vCPUs (AMD EPYC), summing to 5.7 min.", "r²SCAN+U single point, 32 runs (spin-polarised): from 9 s (20 atoms, 108 k-points, light settings) to 2.7 min (80 atoms, 64 k-points, light settings) on 16 vCPUs (AMD EPYC), summing to 17 min.", "r²SCAN+U search for the lowest filling of the orbitals, 2 runs (spin-polarised, light settings): 14 s (20 atoms, 16 k-points) and 27 s (40 atoms, 9 k-points) on 4 vCPUs (AMD EPYC).", "r²SCAN+U relaxation, 4 runs (spin-polarised, 6 steps): from 25 s (20 atoms, 196 k-points) to 75 s (40 atoms, 80 k-points) on 16 vCPUs (AMD EPYC), summing to 2.9 min.", "r²SCAN+U single point with band energies (40 atoms, 196 k-points, bands at 137 k-points, spin-polarised): 3.3 min on 16 vCPUs (AMD EPYC).", "Together these used 6.6 vCPU-hours."]}}